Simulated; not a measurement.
{"formula": "KAu5", "space_group": "P6/mmm", "property": "plasma frequency and Fermi velocity", "method": {"name": "r²SCAN", "program": "The DFT code and BoltzTraP2 26.3.1", "known_error": "In our tests on 28 metals, its plasma frequencies missed the measured ones by 13% in the median and were mostly too high, most of all in the magnets Fe and FeSn, at 1.7 and 2.6 times the measured."}, "notes": ["BoltzTraP2 interpolated the bands from 840 irreducible k-points. The sums over the Fermi surface are at 300 K, without spin–orbit coupling. The plasma frequency is Drude's, unscreened. All electrons are taken to have one mean free path λ, which isn't calculated. Correlations that make electrons heavier are left out."], "values": {"plasma_frequency_eV": 5.6, "rms_fermi_velocity_1e5_m_per_s": 10.7, "resistivity_times_mean_free_path_1e-16_ohm_m2": 17.4, "lowest_plasma_frequency_eV": 4.98, "highest_plasma_frequency_eV": 6.67, "resistivity_times_mean_free_path_along_best_axis_1e-16_ohm_m2": 12.7, "resistivity_times_mean_free_path_along_worst_axis_1e-16_ohm_m2": 21.5}, "structure": {"cell": {"a": 5.739, "c": 4.498}, "sites": [["K", "1a", 0, 0, 0], ["Au", "2c", "1/3", "2/3", 0], ["Au", "3g", 0.5, 0, 0.5]], "relaxed_in": "r²SCAN", "starting_structure": "a measured one from the Crystallography Open Database"}, "ground_state": {"method": "r²SCAN", "program": "dft", "energy_above_hull_meV_per_atom": 0, "magnetic_order": "none"}, "notes_on_the_results": {"notes": ["The plasma frequency is 4.98 eV in the ab plane and 6.67 along c, with a root mean square of 5.60. On their own k-mesh, these sums have 0.22 states per eV and atom at the Fermi level.", "The resistivity times λ is 21.5 × 10⁻¹⁶ Ω m² in the ab plane and 12.7 along c, with a harmonic mean of 17.4."]}, "run_times": {"this_property": ["r²SCAN single point with band energies, 2 runs (6 atoms, 441 k-points): 10 s (bands at 60 k-points) and 16 s (bands at 152 k-points) on 4 vCPUs (AMD EPYC).", "r²SCAN single point with band energies, 5 runs (6 atoms, 441 k-points): from 8 s (bands at 330 k-points) to 13 s (bands at 320 k-points) on 16 vCPUs (AMD EPYC), summing to 53 s.", "BoltzTraP2, band interpolation and Boltzmann transport, 4 runs (6 atoms, 3 bands): from 7 s (60 irreducible k-points) to 16 s (840 irreducible k-points) on 4 vCPUs (AMD EPYC), summing to 40 s.", "Together these used 19 vCPU-minutes."]}}